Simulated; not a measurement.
{"formula": "Ta5Cr4Mn", "space_group": "P4/mmm", "property": "Bader charges", "method": {"name": "r²SCAN, with Bader's analysis of the density", "program": "our DFT code", "known_error": "In our tests on over 100 crystals, our DFT code's and VASP's mean charges of an element differed by 0.01 e in the median, and by about 0.3 e at most, in perchlorates, where our DFT code's match a calculation with all the electrons."}, "notes": ["Sites are numbered by element in the order of the structure's list, and are given only where an element's atoms differ by 0.05 e or more.", "A Bader charge is not an oxidation state: in a salt it's usually smaller, and in an alloy it also counts how the atoms share the space.", "Our own script averages the atoms' charges, and gives any maximum of the density on a bond between two like atoms of a non-metal or metalloid to those atoms.", "Electrons between the atoms, as in an electride, count as an atom's unless the density has a maximum there.", "The values leave out spin–orbit coupling.", "The remaining notes are on the crystal's structure and ground state.", "r²SCAN puts the magnetic metals Cr, Fe and Co too low in energy beside many of their compounds, so one that has been made can seem unstable, most of all where that element is among its competing phases.", "r²SCAN can give a metal moments that are too large, or that the real one lacks, and can choose the wrong order."], "values": {"mean_charges_e": {"Ta": 0.39, "Cr": -0.3, "Mn": -0.75}, "charges_of_unlike_sites_e": {"Ta1": 0.3, "Ta2": 0.31, "Ta3": 0.51}, "mean_basin_volumes_Å3": {"Ta": 15.9, "Cr": 13.3, "Mn": 14.1}}, "structure": {"cell": {"a": 3.079, "c": 15.494}, "sites": [["Ta", "1a", 0, 0, 0], ["Ta", "2g", 0, 0, 0.2013], ["Ta", "2g", 0, 0, 0.4024], ["Cr", "2h", 0.5, 0.5, 0.1012], ["Cr", "2h", 0.5, 0.5, 0.3012], ["Mn", "1d", 0.5, 0.5, 0.5]], "relaxed_in": "r²SCAN", "starting_structure": "a calculated one from the Alexandria database"}, "ground_state": {"method": "r²SCAN", "program": "our DFT code", "energy_above_hull_meV_per_atom": 68, "magnetic_order": "antiferromagnetic"}, "run_times": {"this_property": ["Our DFT code, r²SCAN single point with Bader charges (10 atoms, 576 k-points, spin-polarised): 4.0 min on 4 vCPUs (Intel Xeon)."]}}